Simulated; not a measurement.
{"formula": "Ru2HfAl", "space_group": "Fm-3m", "property": "Bader charges", "method": {"name": "r²SCAN, with Bader's analysis of the density", "program": "our DFT code", "known_error": "In our tests on over 100 crystals, our DFT code's and VASP's mean charges of an element differed by 0.01 e in the median, and by about 0.3 e at most, in perchlorates, where our DFT code's match a calculation with all the electrons."}, "notes": ["A Bader charge is not an oxidation state: in a salt it's usually smaller, and in an alloy it also counts how the atoms share the space.", "Our own script averages the atoms' charges, and gives any maximum of the density on a bond between two like atoms of a non-metal or metalloid to those atoms.", "Electrons between the atoms, as in an electride, count as an atom's unless the density has a maximum there.", "The values leave out spin–orbit coupling."], "values": {"mean_charges_e": {"Ru": -1.65, "Hf": 1.59, "Al": 1.7}, "mean_basin_volumes_Å3": {"Ru": 20.8, "Hf": 12.0, "Al": 6.8}}, "structure": {"cell": {"a": 6.23}, "sites": [["Ru", "8c", 0.25, 0.25, 0.25], ["Hf", "4a", 0, 0, 0], ["Al", "4b", 0.5, 0.5, 0.5]], "relaxed_in": "r²SCAN", "starting_structure": "a calculated one from the Materials Project"}, "ground_state": {"method": "r²SCAN", "program": "our DFT code", "energy_above_hull_meV_per_atom": 13, "magnetic_order": "none"}, "run_times": {"this_property": ["Our DFT code, r²SCAN single point with Bader charges (4 atoms, 15×15×15 k-mesh): 11 s on 4 vCPUs (AMD EPYC)."]}}